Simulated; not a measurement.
{"fragment": "RhCl(PF3)2", "formula": "RhP2ClF6", "covered_by": "Si*, 16 in the cell, or 10.2 a nm²", "face": "Rh(111)", "about": "Part of a network of reactions for the thermal atomic layer deposition of Rh on itself. The slab was cut from the crystal at rev-vdW-DF2's lattice (a = 3.811 Å), and is 6.6 Å thick, with its lowest 50% of atoms held. In rev-vdW-DF2's tests of this slab with Cl, CO and an adatom, a finer k-mesh than the energies' moved an energy of adsorption by up to 0.01 eV (0.6%), a wider cell (where the site was the same) by 0.04 eV (2.1%), and more held layers by 0.06 eV (3.0%), where the percentages are of those energies' mean size. The clean slab has no moment in rev-vdW-DF2, but r²SCAN+rVV10 has a magnetic state that is 3 meV an atom lower, which isn't used.", "method": "Plane-wave PAW DFT in our DFT code. rev-vdW-DF2 made the structures and vibrations, from starts that learned potentials proposed, and r²SCAN+rVV10, optB88-vdW and RPBE are single points on those structures. optB88-vdW is close kin to rev-vdW-DF2, so their agreement shows little. RPBE has no dispersion, so it binds large fragments too weakly, to the slab and to each other. A star marks what is adsorbed. Energies are electronic, with no zero-point energy unless they say so. PET-MAD ran with D3 dispersion. The slab is Rh100, with its lowest 50 atoms held, in a cell of 1.57 nm² by 27.5 Å, with a dipole correction. Its k-mesh is 2×2 shifted for structures and 3×3 for energies, which are extrapolated from a Gaussian smearing of 0.2 eV. Each energy had a search for lower electronic states. rev-vdW-DF2's also tested for a magnet, and the other methods have spin only where it found one. In a bond or a structure the slab's atoms are marked (s) and the layer's (l), and z is from the slab's highest atom under the layer alone. Atoms count as bonded within 1.22 times the sum of their covalent radii plus 0.1 Å, and hollows of different stacking aren't told apart. Wavenumbers are with the slab held still, so by the reduced mass the stretch of a bond to one of its atoms is too low, by up to about half where that atom is much the lighter. The layer is held still too, so the stretch of a heavy atom's bond to one of its light atoms can be several times too low. The layer serves as the surface. Its atoms stay near their places in the lowest arrangement found in which all touch the slab, and none of the slab's moves by over about 1.8 Å. Each energy is taken against that layer alone. Whatever the equation names is added to the whole layer. Whether such a layer would form, or last at a process's temperature, isn't tested here.", "the_layer_alone_in_rev-vdW-DF2": {"copies_by_their_bonds": {"Si to 3 Rh": 16}, "contacts_of_bonding_length_between_copies": {"Si–Si": 19}}, "known_errors": ["Against 9 binding energies of H, O and small molecules on Ru, Rh and Ir, derived from measurements, the mean absolute error was 0.33 eV (29% of the mean size) in rev-vdW-DF2, 0.49 (43%) in r²SCAN+rVV10, 0.33 (29%) in optB88-vdW and 0.29 (25%) in RPBE. In rev-vdW-DF2, all of them were too strong. RPBE's error is mostly that of NH₃ and two alkanes, which it binds too weakly or not at all. In rev-vdW-DF2, 7 differences between them of over 0.2 eV (0.61 on average) were 25% off, and 100% had the right sign. So rev-vdW-DF2 missed our pass mark (0.2 eV and 25%, with differences under 50% off and 85% right in sign). Trends between faces are barely tested. No measured case had a halogen, a precursor or a large ligand, or was on Mo or a compound.", "In all 26 whole reactions that were checked against tabulated enthalpies (of metal halides, carbonyls and RuO₄), all four methods put the way from the gaseous precursor to the film too far uphill, by a mean 1.6 to 1.9 eV a molecule (47% to 57% of the mean size). Their spread doesn't show this error, and how it's shared among the steps is unknown.", "That check is of clean faces. Among spectators only two values were checked, water's binding among O on Ru and CO's barrier to burning among O on Rh (with 0.44 of a layer, against the measured 0.5), and the mean absolute error was 0.18 eV (20% of the mean size) in rev-vdW-DF2, 0.33 (37%) in r²SCAN+rVV10, 0.18 (21%) in optB88-vdW and 0.27 (30%) in RPBE. These are too few for a pass.", "A lower arrangement may exist. A fragment that is no step's reactant has seldom had such a start.", "Of 161 random states and tops on covered faces, a search twice as long from another seed found one lower by over 0.1 eV for 29 (18%), by 1.12 eV at most, and only a higher one for 25. It found one for 1 of the 2 that had none.", "In 14 random cases with no spin in the narrower cells, VASP's r²SCAN+rVV10 gave the saddles' heights over their two ends within 0.008 eV of this program's on average (1.0% of their mean size), and 0.04 eV at worst."], "search": "The learned potential PET-MAD relaxed 112 starts, and then 96 changes to the lowest. The starts brought the free molecule down onto the layer, and as that could bond its centre to the surface, 72 more were docked. Another learned potential relaxed the lowest again, with more starts. DFT relaxed 4 of the proposed structures.", "reaction": "RhCl(PF3)2(g) → RhCl(PF3)2*", "its_energy_eV": {"covered": {"rev-vdW-DF2": -3.83, "r²SCAN+rVV10": -4.26, "optB88-vdW": -3.86, "RPBE": -2.55, "range": "1.71 eV, 47% of their mean size (0.43 eV without RPBE)", "signs": "agree"}}, "in_rev-vdW-DF2": {"bonded": "Rh to 3 Si; Cl to 1 Si", "bonds_to_the_slab_Å": {"Rh1–Si(l)": [2.32, 2.45, 2.46], "Cl2–Si(l)": [2.27]}, "own_bonds_Å": {"Rh1–Cl2": 2.67, "Rh1–P4": 2.25, "F3–P4": 1.58, "P4–F5": 1.57, "P4–F6": 1.57, "Rh1–P8": 2.27, "F7–P8": 1.58, "P8–F9": 1.58, "P8–F10": 1.58}, "bader_charge_e": -1.09, "bader_charges_e": {"Rh1": -0.52, "Cl2": -0.63, "F3": -0.81, "P4": 2.43, "F5": -0.79, "F6": -0.79, "F7": -0.81, "P8": 2.4, "F9": -0.79, "F10": -0.79}, "work_function_eV": {"the_layer_alone": 5.13, "with_it": 5.1}, "structure_Å": "Rh1 0.00 0.00 3.53; Cl2 1.21 -2.37 3.72; F3 2.90 1.63 3.98; P4 1.57 1.13 4.68; F5 2.23 0.45 5.94; F6 1.14 2.49 5.34; F7 -2.88 1.39 4.33; P8 -1.77 0.41 4.88; F9 -1.56 1.10 6.29; F10 -2.71 -0.77 5.35; Si(l) -1.38 -0.91 1.71; Si(l) -0.02 1.39 1.67; Si(l) 1.31 -1.15 1.81"}, "notes": ["So that value says nothing of the layer's effect, and isn't given."], "doubts": ["Some of these results are doubtful; see the notes after them."], "notes_on_the_results": {"doubts": ["In rev-vdW-DF2 1 of 4 starts of RhCl(PF3)2* didn't stay as they were. The lowest of those became Rh(PF3)2* + Cl*, 0.03 eV above the given state, which may be short-lived.", "On PET-MAD 63 of 112 starts of RhCl(PF3)2* broke up, so it may split as it lands. Its state is only the lowest that stayed whole."]}, "run_times": ["a search for a fragment's layers with the learned potential PET-MAD (133 atoms): 6,800 s on 16 vCPUs (Intel Xeon).", "anneals by molecular dynamics, and relaxations with a learned potential, and not DFT (116 atoms): 136 s on one shared H100.", "relaxations with a learned potential, and not DFT, 2 runs (116 to 126 atoms): 2 to 43 s each on one shared H100.", "rev-vdW-DF2 relaxation of a slab in our DFT code, 8 runs (116 to 126 atoms): 105 to 1,653 s each on 16 vCPUs (AMD EPYC, Intel Xeon).", "rev-vdW-DF2 single point on a slab in our DFT code, with a search for lower electronic states, 5 runs (116 to 126 atoms): 72 to 2,067 s each on 16 vCPUs (AMD EPYC, Intel Xeon).", "a search for a fragment's poses with the learned potential PET-MAD (126 atoms): 2,469 s on 16 vCPUs (AMD EPYC).", "r²SCAN+rVV10 single point on a slab in our DFT code, with a search for lower electronic states, 2 runs (116 to 126 atoms): 537 to 1,183 s each on 16 vCPUs (AMD EPYC, Intel Xeon).", "optB88-vdW single point on a slab in our DFT code, with a search for lower electronic states, 2 runs (116 to 126 atoms): 141 to 161 s each on 16 vCPUs (AMD EPYC, Intel Xeon).", "RPBE single point on a slab in our DFT code, with a search for lower electronic states, 2 runs (116 to 126 atoms): 135 to 378 s each on 16 vCPUs (AMD EPYC, Intel Xeon).", "rev-vdW-DF2 force constants of an adsorbate by finite differences in our DFT code, 2 runs (126 atoms): 1,424 to 2,329 s each on 16 vCPUs (AMD EPYC, Intel Xeon)."]}